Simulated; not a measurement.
{"series": "The ions of SiEt₄₋ₙ(NMe2)ₙ, in the gas", "what_changes": "the number of Et ligands that NMe2 replaces, n", "about": "These values are gathered from the members' own records, and the series may have further members that aren't given here. A pair of members is compared in the methods that have both. The methods disagree on it if two put it in opposite orders, each by more than any stated margin, and it's otherwise too close to tell if one is within that margin. Signs are counted likewise. A percentage is null where the mean size is within the margin. Agreement between methods doesn't show that they're right.", "quantities": [{"quantity": "the vertical ionisation energy, in eV", "methods_and_checks": ["Single points in PySCF, in a triple-zeta basis with diffuse functions (quadruple zeta for CCSD(T)), on ωB97X-D3(BJ) structures, with a shared spin–orbit shift and, unless the value is vertical, zero-point energy. A member may never have been made. The check that follows covers only the members that are marked as within it. On 58 measured vertical ionisation energies of main-group molecules (all closed-shell, and mostly halides, hydrides and organics), ωB97M-V is off by a mean of 0.14 eV (1.3%), which passes the limit of 3% that was set beforehand, as do its trends."], "members": [{"member": "SiEt4", "ωB97M-V": 9.62, "PBE0-D3(BJ)": 9.24, "r²SCAN-D4": 8.95, "B2GP-PLYP-D3(BJ)": 9.55}, {"member": "SiEt(NMe2)3", "ωB97M-V": 7.64, "PBE0-D3(BJ)": 7.23, "r²SCAN-D4": 6.94, "B2GP-PLYP-D3(BJ)": 7.44}, {"member": "Si(NMe2)4", "ωB97M-V": 7.78, "PBE0-D3(BJ)": 7.23, "r²SCAN-D4": 6.87, "B2GP-PLYP-D3(BJ)": 7.41}], "agreement": {"margin": 0.05, "all methods": {"on_each_member's_sign": {"agree": 3, "disagree": 0}, "on_each_pair's_order": {"agree": 2, "disagree": 1}}, "PBE0-D3(BJ) against ωB97M-V": {"on_each_member's_sign": {"agree": 3, "disagree": 0}, "on_each_pair's_order": {"agree": 2, "disagree": 0, "too_close_to_tell": 1}, "mean_difference": -0.447, "mean_absolute_difference_as_percent_of_the_mean_size": 5.4, "mean_absolute_difference_in_changes_between_members_as_percent_of_their_mean_size": 8.6}, "r²SCAN-D4 against ωB97M-V": {"on_each_member's_sign": {"agree": 3, "disagree": 0}, "on_each_pair's_order": {"agree": 2, "disagree": 1}, "mean_difference": -0.76, "mean_absolute_difference_as_percent_of_the_mean_size": 9.1, "mean_absolute_difference_in_changes_between_members_as_percent_of_their_mean_size": 12.1}, "B2GP-PLYP-D3(BJ) against ωB97M-V": {"on_each_member's_sign": {"agree": 3, "disagree": 0}, "on_each_pair's_order": {"agree": 2, "disagree": 0, "too_close_to_tell": 1}, "mean_difference": -0.213, "mean_absolute_difference_as_percent_of_the_mean_size": 2.6, "mean_absolute_difference_in_changes_between_members_as_percent_of_their_mean_size": 15.2}}}, {"quantity": "the adiabatic ionisation energy, in eV", "methods_and_checks": ["Single points in PySCF, in a triple-zeta basis with diffuse functions (quadruple zeta for CCSD(T)), on ωB97X-D3(BJ) structures, with a shared spin–orbit shift and, unless the value is vertical, zero-point energy. A member may never have been made. Each ion has the lowest form that any start reached. Other isomers weren't searched for, and may lie lower. The check that follows covers only the members that are marked as within it. On 34 measured adiabatic ionisation energies of main-group molecules (mostly small hydrides, halides and alkyls, and none of Ga, In, Sn or Zn), ωB97M-V is off by a mean of 0.16 eV (1.6%), which passes the limit of 3% that was set beforehand, as do its trends."], "members": [{"member": "SiEt4", "ωB97M-V": 8.64, "PBE0-D3(BJ)": 8.45, "r²SCAN-D4": 8.34, "B2GP-PLYP-D3(BJ)": 8.62}, {"member": "SiEt(NMe2)3", "ωB97M-V": 7.24, "PBE0-D3(BJ)": 6.92, "r²SCAN-D4": 6.72, "B2GP-PLYP-D3(BJ)": 7.11}, {"member": "Si(NMe2)4", "ωB97M-V": 7.28, "PBE0-D3(BJ)": 6.97, "r²SCAN-D4": 6.76, "B2GP-PLYP-D3(BJ)": 7.11}], "agreement": {"margin": 0.05, "all methods": {"on_each_member's_sign": {"agree": 3, "disagree": 0}, "on_each_pair's_order": {"agree": 2, "disagree": 0, "too_close_to_tell": 1}}, "PBE0-D3(BJ) against ωB97M-V": {"on_each_member's_sign": {"agree": 3, "disagree": 0}, "on_each_pair's_order": {"agree": 2, "disagree": 0, "too_close_to_tell": 1}, "mean_difference": -0.273, "mean_absolute_difference_as_percent_of_the_mean_size": 3.5, "mean_absolute_difference_in_changes_between_members_as_percent_of_their_mean_size": 9.3}, "r²SCAN-D4 against ωB97M-V": {"on_each_member's_sign": {"agree": 3, "disagree": 0}, "on_each_pair's_order": {"agree": 2, "disagree": 0, "too_close_to_tell": 1}, "mean_difference": -0.447, "mean_absolute_difference_as_percent_of_the_mean_size": 5.8, "mean_absolute_difference_in_changes_between_members_as_percent_of_their_mean_size": 15.7}, "B2GP-PLYP-D3(BJ) against ωB97M-V": {"on_each_member's_sign": {"agree": 3, "disagree": 0}, "on_each_pair's_order": {"agree": 2, "disagree": 0, "too_close_to_tell": 1}, "mean_difference": -0.107, "mean_absolute_difference_as_percent_of_the_mean_size": 1.4, "mean_absolute_difference_in_changes_between_members_as_percent_of_their_mean_size": 10.7}}}, {"quantity": "the peak of the total cross section for ionisation by electrons, in Å²", "methods_and_checks": ["The binary-encounter-Bethe (BEB) model, on PySCF's Hartree–Fock orbitals with its threshold moved to DFT's ionisation energy, or on G₀W₀'s levels from ωB97X-D3(BJ). Both have core potentials beyond Ne. On 13 measured peak cross sections of main-group molecules (etchants, CO2 and halides of Si, Ga, Ge and Sn), BEB on Hartree–Fock's levels is off by a mean of 1.54 Å² (20.6%), and it misses the limits that were set beforehand (20% in values, 50% in their differences, and 85% of those with the right sign). On those 13, BEB on G₀W₀'s levels is off by 22.7%, and misses the limits too. On 7 more (alcohols, oxides of nitrogen and C2H2), which are too few to judge, the two are off by 12.5% and 20.6%, or 16.1% and 19.5% with a rough value for SiMe4."], "members": [{"member": "SiEt4", "BEB on Hartree–Fock's levels": 25.9, "BEB on G₀W₀'s levels": 28.3}, {"member": "SiEt(NMe2)3", "BEB on Hartree–Fock's levels": 31.5, "BEB on G₀W₀'s levels": 35.8}, {"member": "Si(NMe2)4", "BEB on Hartree–Fock's levels": 33.5, "BEB on G₀W₀'s levels": 38.3}], "agreement": {"BEB on G₀W₀'s levels against BEB on Hartree–Fock's levels": {"on_each_member's_sign": {"agree": 3, "disagree": 0}, "on_each_pair's_order": {"agree": 3, "disagree": 0}, "mean_difference": 3.83, "mean_absolute_difference_as_percent_of_the_mean_size": 12.7, "mean_absolute_difference_in_changes_between_members_as_percent_of_their_mean_size": 31.6}}}, {"quantity": "the mean static electronic polarisability, in Å³", "methods_and_checks": ["ωB97M-V without its VV10 term, in PySCF, with all electrons in x2c-TZVPPall and diffuse functions. The polarisability is the electronic part alone, from the dipole in small static fields. The check that follows covers only the members that are marked as within it. On 16 measured polarisabilities (of hydrides, halides, three metallocenes and OsO4), ωB97M-V is off by a mean of 0.31 Å³ (3.6%), which passes the limit of 6% that was set beforehand, as do its trends."], "members": [{"member": "SiEt4", "ωB97M-V": 18.6}, {"member": "SiEt(NMe2)3", "ωB97M-V": 22.2}, {"member": "Si(NMe2)4", "ωB97M-V": 23.6}]}]}